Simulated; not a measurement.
{"formula": "FeNiP", "space_group": "P-62m", "property": "magnetic ground state among collinear orders", "method": {"name": "r²SCAN", "program": "dft", "known_error": "On metals of V to Ni other than oxides and halides in our tests, it told rightly whether a magnet has a net moment or is an antiferromagnet in 82 of 96, made strong magnets' net moments 14% too large on average, and gave moments to 13 of 22 that have no magnetic order. Its competing phases and elements may have used any of our builds. Put on one zero, their energies agreed within 0.13 meV per atom in nine of ten, but about one magnetic run in fifty ended in another state."}, "notes": ["The moments are spins alone, and a site's is that within a sphere whose radius is about 0.4 of its atom's shortest bond.", "A crystal with this formula and space group has been made, but this one began from another, predicted structure, and needn't have the same arrangement of atoms.", "r²SCAN puts the magnetic metals Cr, Fe and Co too low in energy beside many of their compounds, so one that has been made can seem unstable, most of all where that element is among its competing phases.", "Plain r²SCAN's moments in the antiferromagnetic metals that we tested were about right where the measured ones are large, but 1 to 2 μB too high where those are about 2 μB or less. Plain r²SCAN also gives moments, small or large, to many metals that have no magnetic order."], "caution": "Some of these results are doubtful; see the notes after them.", "values": {"magnetic_order": "antiferromagnetic", "kind_of_order_is_decided_in_this_method": true, "net_moment_μB_per_formula_unit": 0.0, "site_moments_μB": {"Fe": [1.6, -1.6]}, "list_of_orders": [{"order": "spins opposed in none of the Fe–Fe pairs at 2.60 Å, all at 3.35 Å and none at 3.77 Å", "energy_meV_per_magnetic_atom": -16.3}, {"order": "the ground state's order (spins opposed in none of the Fe–Fe pairs at 2.60 Å, all at 3.35 Å and 2/3 at 3.77 Å)", "energy_meV_per_magnetic_atom": -13.7}, {"order": "parallel spins (1.2 μB on Fe)", "energy_meV_per_magnetic_atom": 0}, {"order": "spins opposed in none of the Fe–Fe pairs at 2.60 Å, none at 3.35 Å and 2/3 at 3.77 Å", "energy_meV_per_magnetic_atom": 1.2}]}, "structure": {"cell": {"a": 5.809, "c": 3.375}, "sites": [["Fe", "3f", 0.2574, 0, 0], ["Ni", "3g", 0.5972, 0, 0.5], ["P", "1b", 0, 0, 0.5], ["P", "2c", "1/3", "2/3", 0]], "relaxed_in": "r²SCAN", "starting_structure": "a calculated one from the Open Quantum Materials Database"}, "ground_state": {"method": "r²SCAN", "program": "dft", "energy_above_hull_meV_per_atom": 52}, "notes_on_the_results": {"notes": ["By their coarse meshes of k-points, the list's energies can be several meV off.", "The crystal lies 52 meV per atom above another structure of this formula, one built by analogy with a form of FeCoP, in space group Pnma.", "Spins are parallel out to 2.59 Å, and opposed in all of the Fe–Fe pairs at 3.37 Å and in 2/3 at 3.79 Å.", "This is the lowest state found from 15 collinear starts. The list's distances and energies, per Fe, are from rougher runs with fewer k-points, on the structure relaxed from parallel spins. With the two compared states relaxed and with the full k-points, this state lies 19.6 meV per Fe below parallel spins. The order that is lowest in the list ends 0.1 meV per Fe above this one. The list leaves out further states, from +49 up.", "In its magnetic order, a distortion strains the crystal by up to 0.3% and shifts atoms by up to 0.02 Å, which is averaged out in the structure that is given."]}}